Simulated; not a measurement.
{"material": "Ca on InGaP₂(001)", "family": "semiconductors under one contact", "design": {"semiconductor": "InGaP2", "face": "(001)", "contact": "Ca"}, "name": "Ca on InGaP₂(001)", "semiconductor": "InGaP2", "semiconductor_face": "(001)", "contact": "Ca", "contact_structure": "fcc", "contact_space_group": "Fm-3m", "spin": "none, so any magnetic order is left out", "terminating_element": null, "segregated_element": null, "method": "Periodic cells of alternating semiconductor and contact, each with two interfaces and its own orientation of the contact, which takes the strain. The learned potential PET-MAD chose each cell's endings and arrangement. Our DFT code then relaxed all but the semiconductor's middle in r²SCAN (PAW, 480 eV). A barrier joins r²SCAN's Fermi level to the bulk's HSE06 band edges through the electrostatic potential in that middle, with spin–orbit coupling in the valence edge. It and the interface energy are means of the cell's two interfaces. The interface energy is against the bulk semiconductor and the strained contact, whose strain energy is the learned potential's, at the chemical potentials given, which are in the middle of any range that is left free, and against the pure element for any added atoms. That with no reservoir has each cell at the potentials that favour it least, of those that the two crystals allow with the difference between the two mixed elements held as given. A relaxation has settled once its forces are under 0.12 eV/Å and the next step promises under 0.03 eV, or once they are under 0.35 eV/Å and two steps have gained under 0.03 eV.", "check_against_measurements": {"summary": "The calculated electron barriers were compared with 84 published values, for cleanly laid metals and a few silicides on 16 semiconductors, and their difference between two semiconductors under one contact was 0.42 eV off (root mean square), or 0.38 eV without two partly finished cases. Diamond, SiC, GaN and ZnO were then set aside, as their barriers had been 0.6 to 1.2 eV off in separate checks of changing the contact, and on the other eleven it was 0.30 eV off, against 0.58 eV for predicting none, with barriers that were 0.16 eV too low on average, and nearly 0.4 eV on ZnS, ZnTe and CdTe. The difference between two contacts on one III–V crystal was worse than predicting none, and so was that between two nitrides or other such compounds on Si or Ge. On Ge, counting a later comparison, six of the seven contacts that were calculated under 0.35 eV measure 0.49 to 0.60. The ordered alloys, InAs, GaSb, AlSb, AlP, BP, BAs, BeTe, CdSe, the polar faces of CdS, compound contacts on any of these but Si and Ge, hole barriers, interface energies and the effect of changing the face are unchecked.", "properties": {"electron barrier": {"bar": "missed, with an error in a change of 0.42 eV, against a bar of 0.40 and 1.50 for predicting no change, once two partly finished cases are counted", "least_change_taken_as_resolved": "0.45 eV"}}, "failed": {"a barrier's change between two contacts on one III–V crystal": "an error in a change of 0.22 eV, against a bar of 0.40 and 0.17 for predicting no change", "a barrier's change between two nitrides or other such compounds on Si or Ge": "an error in a change of 0.36 eV, against a bar of 0.40 and 0.26 for predicting no change"}}, "notes": ["every interface is clean and at 0 K; the search lets the outer 3 to 4 Å of each crystal mix, which for a reactive metal can take up most or all of the contact, as that may be only 11 Å thick", "the search is short and can miss the lowest arrangement, and the barriers have no image lowering or band bending", "the k-mesh is shifted to leave out the zone's centre, so states at a band's very edge aren't sampled; a negative barrier means that the Fermi level lies in the band, and its size is rough", "VASP supplied the band edges' small steps from the k-mesh to the true extrema, and the spin–orbit shift", "the two mixed elements' chemical potentials differ as the energies of formation of InP and GaP do, or as nearly as the contact allows", "InGaP₂ is an ordered crystal, which stands for the alloy with equal parts"], "caution": "Some of these results are doubtful; see the notes after them.", "electron_barrier_eV": 0.22, "hole_barrier_eV": 1.51, "hse06_band_gap_eV": 1.73, "interface_energy_J_per_m2": -3.22, "interface_energy_with_no_reservoir_J_per_m2": -2.98, "values_are": "means over the cells", "cells_without_a_result": 0, "barrier_standard_error_eV": 0.36, "barrier_standard_error_is": "from the difference between a cell's two interfaces", "chemical_potentials_against_the_elements_eV": {"In": -0.35, "Ga": -0.64, "P": -0.35, "Ca": 0.0}, "cells": [{"contact_face": "(100)", "contact_strains_percent": [1.7, 1.7], "area_angstrom2": 80.1, "formula": "Ca29Ga20In21P46", "electron_barrier_eV": 0.13, "hole_barrier_eV": 1.61, "interface_energy_J_per_m2": -3.17, "rough_electron_barriers_at_the_semiconductors_upper_and_lower_faces_from_the_field_in_its_middle_eV": [-0.14, 0.39], "k_mesh": [4, 4, 1], "largest_force_eV_per_angstrom": 0.049, "relaxation_settled": true, "thickest_mixed_layer_angstrom": 8.6, "contact_atoms": 29, "contact_atoms_over_3.6_angstrom_from_the_semiconductors": 0, "structure_from_the_learned_potential": {"lattice_angstrom": [[4.002, 8.004, 0.0], [-8.004, 4.002, 0.0], [0.435, -7.052, 36.015]], "species": ["P", "P", "P", "P", "P", "Ca", "Ca", "Ca", "Ca", "Ca", "Ca", "P", "In", "In", "In", "In", "In", "Ca", "Ca", "Ca", "P", "P", "P", "P", "P", "Ga", "Ga", "Ga", "Ga", "Ga", "P", "P", "P", "P", "P", "In", "In", "In", "In", "In", "P", "P", "P", "P", "P", "Ga", "Ga", "Ga", "Ga", "Ga", "P", "P", "P", "P", "P", "In", "In", "In", "In", "In", "P", "P", "P", "P", "P", "Ga", "Ga", "Ga", "Ga", "Ga", "P", "P", "P", "P", "P", "In", "In", "In", "In", "In", "P", "P", "P", "P", "P", "Ga", "Ga", "Ga", "Ga", "Ga", "Ca", "Ca", "Ca", "Ca", "P", "P", "Ca", "P", "Ca", "Ca", "Ca", "P", "Ca", "P", "Ca", "In", "Ca", "Ca", "Ca", "Ca", "Ca", "Ca", "Ca", "Ca", "Ca", "Ca"], "cartesian_positions_angstrom": [[0.822, 4.751, -17.686], [-4.22, 6.982, -15.391], [-2.072, 3.024, -14.958], [-3.7, 11.513, -15.417], [-0.2, 7.268, -14.439], [2.106, 5.81, -13.848], [-4.396, 6.639, -12.342], [-7.919, 5.032, -12.619], [0.795, 9.324, -12.903], [-1.304, 4.862, -12.899], [-2.433, 9.012, -14.169], [-6.932, 7.598, -12.494], [-5.279, 3.351, -11.91], [-4.019, 10.086, -11.366], [-2.092, 5.536, -10.007], [-2.047, 2.688, -10.3], [-5.993, 4.896, -9.706], [1.68, 4.259, -9.712], [2.007, 7.858, -9.265], [-1.86, 8.59, -9.652], [-3.904, 2.013, -8.394], [-0.07, 6.086, -8.406], [-4.044, 6.05, -8.4], [-0.024, 1.983, -8.479], [-4.053, 9.963, -8.51], [-3.95, 3.99, -7.065], [-4.061, 8.043, -7.038], [0.114, -0.046, -7.034], [-0.053, 4.062, -7.03], [-0.006, 8.075, -6.939], [-5.942, 3.996, -5.727], [1.966, 4.005, -5.734], [2.063, 7.988, -5.729], [-1.998, 4.006, -5.72], [-2.043, 8.016, -5.722], [-2.001, 10.005, -4.164], [-6.003, 6.003, -4.164], [2.001, 6.003, -4.164], [-2.001, 2.001, -4.164], [-2.001, 6.003, -4.164], [0.0, 10.005, -2.616], [-4.002, 6.003, -2.616], [-4.002, 10.005, -2.616], [0.0, 2.001, -2.616], [0.0, 6.003, -2.616], [-4.002, 4.002, -1.308], [-4.002, 8.004, -1.308], [0.0, 0.0, -1.308], [0.0, 4.002, -1.308], [0.0, 8.004, -1.308], [-6.003, 4.002, 0.0], [2.001, 4.002, 0.0], [2.001, 8.004, 0.0], [-2.001, 4.002, 0.0], [-2.001, 8.004, 0.0], [-2.001, 10.005, 1.549], [-6.003, 6.003, 1.549], [2.001, 6.003, 1.549], [-2.001, 2.001, 1.549], [-2.001, 6.003, 1.549], [0.0, 10.005, 3.098], [-4.002, 6.003, 3.098], [-4.002, 10.005, 3.098], [0.0, 2.001, 3.098], [0.0, 6.003, 3.098], [-4.002, 4.002, 4.406], [-4.002, 8.004, 4.406], [0.0, 0.0, 4.406], [0.0, 4.002, 4.406], [0.0, 8.004, 4.406], [-6.01, 3.983, 5.734], [2.004, 4.0, 5.714], [1.991, 7.927, 5.746], [-1.997, 4.042, 5.697], [-1.985, 8.046, 5.744], [-2.094, 2.0, 7.13], [-2.056, 10.018, 7.321], [-5.995, 5.999, 7.213], [-1.906, 6.039, 7.254], [1.997, 5.925, 7.341], [-3.977, 2.067, 8.912], [-0.132, 2.024, 8.74], [-3.916, 5.999, 8.81], [-4.02, 9.919, 8.972], [0.011, 6.018, 9.018], [0.88, 8.156, 10.079], [-3.309, 4.073, 10.111], [-0.694, 3.919, 10.134], [3.487, 8.118, 10.308], [-3.888, 7.808, 10.433], [-6.117, 5.896, 10.56], [-1.919, 9.904, 11.123], [1.969, 5.766, 11.279], [-1.757, 5.903, 12.293], [0.029, 8.015, 12.332], [-4.426, 4.311, 12.335], [-2.337, 2.228, 12.65], [0.292, 3.601, 12.434], [-7.355, 4.492, 13.266], [-1.418, 9.026, 14.692], [-4.789, 7.332, 13.294], [-4.074, 9.912, 14.166], [1.23, 6.791, 14.611], [-1.816, 6.244, 15.462], [-4.012, 4.432, 15.202], [-2.453, 1.675, 16.13], [-0.282, 7.381, 17.706], [-7.794, 3.667, 16.529], [-0.044, 3.512, 15.412], [-2.184, 4.657, 17.944], [3.784, 4.0, 16.706], [-4.115, 2.274, 18.884], [-6.001, 5.546, 19.661], [-0.246, 5.092, 20.964], [-2.803, 7.776, 20.56], [-1.178, -1.394, 19.728]]}, "structure_relaxed_in_r2scan": {"lattice_angstrom": [[4.002, 8.004, 0.0], [-8.004, 4.002, 0.0], [0.59, -7.184, 35.989]], "species": ["P", "P", "P", "P", "P", "Ca", "Ca", "Ca", "Ca", "Ca", "Ca", "P", "In", "In", "In", "In", "In", "Ca", "Ca", "Ca", "P", "P", "P", "P", "P", "Ga", "Ga", "Ga", "Ga", "Ga", "P", "P", "P", "P", "P", "In", "In", "In", "In", "In", "P", "P", "P", "P", "P", "Ga", "Ga", "Ga", "Ga", "Ga", "P", "P", "P", "P", "P", "In", "In", "In", "In", "In", "P", "P", "P", "P", "P", "Ga", "Ga", "Ga", "Ga", "Ga", "P", "P", "P", "P", "P", "In", "In", "In", "In", "In", "P", "P", "P", "P", "P", "Ga", "Ga", "Ga", "Ga", "Ga", "Ca", "Ca", "Ca", "Ca", "P", "P", "Ca", "P", "Ca", "Ca", "Ca", "P", "Ca", "P", "Ca", "In", "Ca", "Ca", "Ca", "Ca", "Ca", "Ca", "Ca", "Ca", "Ca", "Ca"], "cartesian_positions_angstrom": [[0.716, 4.645, -17.861], [-4.341, 7.1, -15.362], [-2.189, 3.14, -15.023], [-3.8, 11.519, -15.272], [-0.229, 7.267, -14.551], [2.103, 5.856, -13.751], [-4.452, 6.662, -12.362], [-7.89, 5.052, -12.502], [0.801, 9.345, -12.996], [-1.332, 4.902, -12.932], [-2.478, 8.997, -14.199], [-6.992, 7.638, -12.487], [-5.25, 3.374, -11.932], [-4.064, 10.134, -11.298], [-2.097, 5.619, -10.04], [-2.254, 2.76, -10.37], [-5.97, 4.832, -9.689], [1.654, 4.258, -9.742], [2.017, 7.9, -9.253], [-1.774, 8.74, -9.764], [-3.888, 2.014, -8.303], [-0.065, 6.076, -8.397], [-4.047, 6.029, -8.38], [-0.034, 1.954, -8.501], [-4.053, 9.953, -8.508], [-3.956, 4.0, -7.037], [-4.047, 8.025, -7.059], [0.121, -0.039, -7.041], [-0.035, 4.029, -7.048], [-0.001, 8.049, -6.921], [-5.952, 3.995, -5.698], [1.98, 4.004, -5.722], [2.07, 7.983, -5.712], [-1.983, 4.006, -5.709], [-2.039, 8.013, -5.708], [-2.001, 10.005, -4.164], [-6.003, 6.003, -4.164], [2.001, 6.003, -4.164], [-2.001, 2.001, -4.164], [-2.001, 6.003, -4.164], [0.0, 10.005, -2.616], [-4.002, 6.003, -2.616], [-4.002, 10.005, -2.616], [0.0, 2.001, -2.616], [0.0, 6.003, -2.616], [-4.002, 4.002, -1.308], [-4.002, 8.004, -1.308], [0.0, 0.0, -1.308], [0.0, 4.002, -1.308], [0.0, 8.004, -1.308], [-6.003, 4.002, 0.0], [2.001, 4.002, 0.0], [2.001, 8.004, 0.0], [-2.001, 4.002, 0.0], [-2.001, 8.004, 0.0], [-2.001, 10.005, 1.549], [-6.003, 6.003, 1.549], [2.001, 6.003, 1.549], [-2.001, 2.001, 1.549], [-2.001, 6.003, 1.549], [0.0, 10.005, 3.098], [-4.002, 6.003, 3.098], [-4.002, 10.005, 3.098], [0.0, 2.001, 3.098], [0.0, 6.003, 3.098], [-4.002, 4.002, 4.406], [-4.002, 8.004, 4.406], [0.0, 0.0, 4.406], [0.0, 4.002, 4.406], [0.0, 8.004, 4.406], [-6.01, 3.96, 5.719], [2.006, 4.007, 5.712], [1.991, 7.924, 5.743], [-2.0, 4.055, 5.695], [-1.993, 8.052, 5.737], [-2.103, 2.007, 7.134], [-2.065, 10.019, 7.365], [-5.986, 5.985, 7.206], [-1.895, 6.058, 7.273], [2.022, 5.916, 7.381], [-3.979, 2.071, 8.9], [-0.13, 2.032, 8.707], [-3.922, 6.023, 8.784], [-4.004, 9.939, 9.026], [0.022, 6.025, 8.994], [0.826, 8.15, 10.075], [-3.315, 4.091, 10.085], [-0.7, 3.93, 10.112], [3.488, 8.156, 10.248], [-3.8, 7.802, 10.424], [-6.108, 5.965, 10.544], [-1.905, 9.934, 11.202], [2.019, 5.788, 11.302], [-1.721, 5.926, 12.302], [0.064, 8.055, 12.353], [-4.456, 4.356, 12.305], [-2.367, 2.306, 12.661], [0.296, 3.627, 12.413], [-7.383, 4.578, 13.26], [-1.497, 9.007, 14.794], [-4.779, 7.335, 13.287], [-4.049, 9.957, 13.969], [1.29, 6.81, 14.648], [-1.87, 6.224, 15.331], [-4.059, 4.398, 15.22], [-2.415, 1.629, 16.151], [-0.39, 7.399, 17.687], [-7.642, 3.647, 16.513], [-0.113, 3.62, 15.406], [-2.308, 4.722, 17.978], [3.586, 3.814, 16.758], [-4.147, 2.288, 18.866], [-5.812, 5.489, 19.626], [-0.226, 5.047, 20.903], [-2.76, 7.73, 20.536], [-1.164, -1.486, 19.587]]}}, {"contact_face": "(100)", "contact_strains_percent": [1.7, 1.7], "area_angstrom2": 64.1, "formula": "Ca24Ga16In16P39", "electron_barrier_eV": 0.31, "hole_barrier_eV": 1.42, "interface_energy_J_per_m2": -3.28, "rough_electron_barriers_at_the_semiconductors_upper_and_lower_faces_from_the_field_in_its_middle_eV": [-0.35, 0.98], "k_mesh": [4, 4, 1], "largest_force_eV_per_angstrom": 0.053, "relaxation_settled": true, "thickest_mixed_layer_angstrom": 7.2, "contact_atoms": 24, "contact_atoms_over_3.6_angstrom_from_the_semiconductors": 0, "structure_from_the_learned_potential": {"lattice_angstrom": [[8.004, 0.0, 0.0], [0.0, 8.004, 0.0], [-0.002, 4.017, 37.943]], "species": ["P", "P", "Ca", "Ca", "Ca", "P", "P", "Ca", "P", "P", "Ca", "Ca", "Ca", "Ca", "In", "In", "In", "In", "P", "P", "P", "P", "Ga", "Ga", "Ga", "Ga", "P", "P", "P", "P", "In", "In", "In", "In", "P", "P", "P", "P", "Ga", "Ga", "Ga", "Ga", "P", "P", "P", "P", "In", "In", "In", "In", "P", "P", "P", "P", "Ga", "Ga", "Ga", "Ga", "P", "P", "P", "P", "In", "In", "In", "In", "P", "P", "P", "P", "Ga", "Ga", "Ga", "Ga", "Ca", "Ca", "Ca", "Ca", "P", "P", "P", "P", "Ca", "Ca", "Ca", "Ca", "Ca", "Ca", "Ca", "Ca", "P", "Ca", "Ca", "Ca", "Ca"], "cartesian_positions_angstrom": [[5.988, 0.011, -17.722], [2.02, -0.001, -17.458], [6.019, 3.977, -15.261], [6.017, -0.041, -14.884], [1.992, 3.993, -14.698], [4.209, 5.878, -14.503], [7.791, 2.061, -14.452], [2.023, -0.005, -14.387], [2.422, 1.97, -12.175], [1.603, 6.075, -12.17], [3.977, 4.389, -11.997], [0.046, 3.661, -11.99], [0.081, 0.14, -11.06], [3.919, 7.935, -10.968], [6.081, 5.66, -10.094], [5.94, 2.402, -10.096], [2.127, 2.62, -9.646], [1.881, 5.416, -9.643], [7.97, 1.986, -8.423], [4.041, 6.028, -8.414], [4.135, 1.989, -8.3], [7.874, 6.019, -8.292], [-0.012, 0.03, -7.023], [-0.026, 3.982, -7.017], [4.022, 7.984, -7.015], [4.035, 4.03, -7.018], [6.009, 0.001, -5.703], [6.007, 4.001, -5.702], [2.004, 8.005, -5.735], [2.006, 4.001, -5.74], [6.003, 6.003, -4.164], [6.003, 2.001, -4.164], [2.001, 6.003, -4.164], [2.001, 2.001, -4.164], [8.004, 6.003, -2.616], [0.0, 2.001, -2.616], [4.002, 6.003, -2.616], [4.002, 2.001, -2.616], [0.0, 0.0, -1.308], [0.0, 4.002, -1.308], [4.002, 8.004, -1.308], [4.002, 4.002, -1.308], [6.003, 0.0, 0.0], [6.003, 4.002, 0.0], [2.001, 8.004, 0.0], [2.001, 4.002, 0.0], [6.003, 6.003, 1.549], [6.003, 2.001, 1.549], [2.001, 6.003, 1.549], [2.001, 2.001, 1.549], [8.004, 6.003, 3.098], [0.0, 2.001, 3.098], [4.002, 6.003, 3.098], [4.002, 2.001, 3.098], [0.0, 0.0, 4.406], [0.0, 4.002, 4.406], [4.002, 8.004, 4.406], [4.002, 4.002, 4.406], [6.003, -0.006, 5.717], [6.003, 3.996, 5.717], [2.001, 8.002, 5.749], [2.001, 3.996, 5.749], [6.001, 5.997, 7.223], [5.997, 1.995, 7.224], [1.997, 6.0, 7.27], [1.996, 1.998, 7.278], [4.015, 5.986, 8.888], [4.018, 1.984, 8.898], [7.985, 5.988, 8.894], [7.978, 1.986, 8.898], [4.68, 7.979, 10.082], [4.681, 3.992, 10.08], [7.309, 7.98, 10.077], [7.309, 3.993, 10.077], [1.999, 1.981, 11.262], [2.009, 5.987, 11.276], [5.997, 1.982, 11.885], [5.99, 5.986, 11.93], [3.907, 7.989, 12.375], [3.905, 3.984, 12.373], [0.082, 7.982, 12.372], [0.082, 3.987, 12.373], [3.892, 2.0, 14.513], [0.142, 5.988, 14.52], [0.126, 1.989, 14.492], [3.919, 5.983, 14.606], [6.022, 0.041, 17.384], [6.08, 3.996, 17.402], [1.996, -0.03, 17.431], [2.009, 3.967, 17.588], [0.055, 1.966, 17.246], [3.979, 5.936, 20.135], [3.981, 2.072, 20.554], [0.035, 5.927, 20.58], [0.025, 2.102, 20.093]]}, "structure_relaxed_in_r2scan": {"lattice_angstrom": [[8.004, 0.0, 0.0], [0.0, 8.004, 0.0], [0.012, 5.341, 38.456]], "species": ["P", "P", "Ca", "Ca", "Ca", "P", "P", "Ca", "P", "P", "Ca", "Ca", "Ca", "Ca", "In", "In", "In", "In", "P", "P", "P", "P", "Ga", "Ga", "Ga", "Ga", "P", "P", "P", "P", "In", "In", "In", "In", "P", "P", "P", "P", "Ga", "Ga", "Ga", "Ga", "P", "P", "P", "P", "In", "In", "In", "In", "P", "P", "P", "P", "Ga", "Ga", "Ga", "Ga", "P", "P", "P", "P", "In", "In", "In", "In", "P", "P", "P", "P", "Ga", "Ga", "Ga", "Ga", "Ca", "Ca", "Ca", "Ca", "P", "P", "P", "P", "Ca", "Ca", "Ca", "Ca", "Ca", "Ca", "Ca", "Ca", "P", "Ca", "Ca", "Ca", "Ca"], "cartesian_positions_angstrom": [[5.954, -1.451, -18.108], [2.003, -1.419, -17.912], [6.106, 2.636, -15.102], [6.063, -1.619, -15.249], [1.884, 2.535, -14.837], [4.029, 4.461, -14.94], [7.837, 0.498, -14.84], [1.841, -1.622, -14.936], [2.122, 2.18, -12.094], [2.034, 6.394, -12.039], [3.967, 4.338, -12.129], [0.172, 4.289, -12.03], [-0.002, 0.331, -11.964], [3.844, 8.251, -10.914], [6.076, 5.862, -10.122], [6.073, 2.555, -10.157], [1.993, 2.787, -9.606], [1.974, 5.608, -9.588], [7.91, 2.086, -8.365], [4.132, 6.106, -8.37], [4.132, 2.084, -8.408], [7.888, 6.08, -8.293], [-0.018, 0.084, -7.05], [-0.041, 4.056, -7.006], [4.039, 8.088, -7.042], [4.044, 4.075, -7.038], [6.011, 0.023, -5.69], [5.996, 4.013, -5.672], [2.008, 8.027, -5.736], [2.008, 4.016, -5.721], [6.003, 6.003, -4.164], [6.003, 2.001, -4.164], [2.001, 6.003, -4.164], [2.001, 2.001, -4.164], [8.004, 6.003, -2.616], [0.0, 2.001, -2.616], [4.002, 6.003, -2.616], [4.002, 2.001, -2.616], [0.0, 0.0, -1.308], [0.0, 4.002, -1.308], [4.002, 8.004, -1.308], [4.002, 4.002, -1.308], [6.003, 0.0, 0.0], [6.003, 4.002, 0.0], [2.001, 8.004, 0.0], [2.001, 4.002, 0.0], [6.003, 6.003, 1.549], [6.003, 2.001, 1.549], [2.001, 6.003, 1.549], [2.001, 2.001, 1.549], [8.004, 6.003, 3.098], [0.0, 2.001, 3.098], [4.002, 6.003, 3.098], [4.002, 2.001, 3.098], [0.0, 0.0, 4.406], [0.0, 4.002, 4.406], [4.002, 8.004, 4.406], [4.002, 4.002, 4.406], [6.002, -0.001, 5.714], [6.003, 3.999, 5.712], [2.002, 8.003, 5.753], [2.002, 4.001, 5.752], [6.002, 6.0, 7.237], [6.004, 2.0, 7.241], [2.003, 6.001, 7.306], [2.003, 2.0, 7.306], [4.036, 5.995, 8.891], [4.035, 1.998, 8.892], [7.97, 5.996, 8.885], [7.975, 1.995, 8.888], [4.676, 7.998, 10.093], [4.678, 3.995, 10.101], [7.331, 7.996, 10.087], [7.335, 3.995, 10.092], [1.999, 1.989, 11.351], [2.012, 5.994, 11.326], [6.015, 1.988, 12.018], [5.999, 5.999, 12.018], [3.892, 7.988, 12.352], [3.896, 3.994, 12.366], [0.114, 7.986, 12.349], [0.111, 3.996, 12.355], [3.87, 1.966, 14.588], [0.16, 5.976, 14.565], [0.064, 1.968, 14.639], [3.935, 5.978, 14.683], [6.039, -0.033, 17.535], [6.044, 3.897, 17.555], [1.984, -0.051, 17.585], [1.958, 3.928, 17.717], [0.03, 1.905, 17.407], [4.004, 5.844, 20.303], [3.972, 1.937, 20.7], [-0.022, 5.825, 20.752], [0.005, 1.968, 20.308]]}}], "notes_on_the_results": {"notes": ["in cells 1 and 2 the two interfaces together are rich in the semiconductor's anions, as the search could choose among a face's endings and add atoms; a real contact with fewer to draw on could have another barrier", "in cells 1 and 2 none of the contact's atoms is clear of the semiconductor's, so the Fermi level is the reacted layer's, which needn't be a metal", "at electron barriers under 0.15 eV the Fermi level is inside r²SCAN's own conduction band, whose electrons may hold the barrier up", "in all of its cells the two crystals have mixed, so the interface isn't abrupt: the barrier there is that of the mixed layer found, and not of the contact's own crystal and face, and the interface energy includes the heat of that reaction, as far as this thin cell and short search let it go", "the search could add or remove atoms at the chemical potentials given, as if from a reservoir, and the interface energy includes what that gained; had the two crystals been their only source, with pure elements left over or the alloy's proportions shifted, the same cells would give −2.98 J/m², or less if those elements reacted in turn", "in cell 1 the thin contact has sheared, changed its structure or lost its order, as most atoms in its middle have left its crystal's sites, and the interface energy includes what that gained", "along (001) this ordered alloy is a stack of pure planes, and the search tried only three of each face's four endings, so which parent compound's layer meets the contact, and a surplus of up to a plane, may come from that limit or from only a slight preference"]}, "run_times": ["structure search with the learned potential PET-MAD, 3 runs (90 to 116 atoms): 269 to 606 s each on 16 vCPUs (AMD EPYC, Intel Xeon).", "r²SCAN relaxation in our DFT code, 2 runs (95 to 116 atoms): 122 to 498 s each on 16 vCPUs (AMD EPYC, Intel Xeon).", "r²SCAN single point in our DFT code (116 atoms): 375 s on 16 vCPUs (AMD EPYC).", "r²SCAN single point in our DFT code (95 atoms): 90 s on 16 vCPUs (AMD EPYC)."]}